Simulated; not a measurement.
{"material": "amorphous SiO₂/largely crystalline HfO₂ with an oxide layer of 50% Be and 50% In", "family": "dipole layers between amorphous silica and largely crystalline hafnia", "design": {"dopant": "Be", "codopant": "In", "share": 50}, "added_cations_1e14_per_cm2": {"Be": 3.63, "In": 3.63}, "method": "Learned potentials made this structure. NEP89 quenched the two films, and PET-MAD relaxed them, and then, with every mass set to 25 u, melted the middle of the stack at 5000 K, held it at 3200 K for 4.5 ps, cooled it to 1400 K in 9 ps and then to 100 K, and relaxed it. r²SCAN at 500 eV (PAW, Γ point, dipole correction) then relaxed it for up to 12 steps, towards 0.12 eV/Å. Atoms tagged 0 stayed where the potentials put them, and those tagged 2 moved as one body. The undoped stacks' and crystalline oxides' values were calculated beforehand in the DFT code, with the same PAW files. A threshold shift is the vacuum step of a blank, which is the same stack with a layer of HfO₂, less this stack's.", "check_against_measurements": "This method missed its check: for six elements, differences between mean shifts were 0.32 V off, where 0.25 was allowed and predicting no change gives 0.44. That supports a large change's direction, and not its size. The other quantities are unchecked. No measured shift was compared for Be. No measured shift was compared for In.", "limits": "There is no silicon channel, gate metal or fixed charge, and the layer was put at the interface by hand. The potentials have no explicit long-range electrostatics. PET-MAD's energies favour large dipoles more than r²SCAN's do, so it probably exaggerates differences between layers. The slab's free faces can set its gap. The melt's height is fixed by an assumed volume for each oxide, which the added thickness mostly repeats.", "note": "This is one small glass. Its step scatters from glass to glass by 0.6 to 1.2 V, depending on the layer, so only the mean of many is a prediction. A state's shares are as the DFT code divides it among the atoms, and another division would give other shares.", "zero_of_the_shifts": "The blank only adds HfO₂ to HfO₂, which should shift nothing, yet its vacuum step lies 0.26 ± 0.05 V from that of the stack with no layer, for an unknown cause. So the zero of these shifts is unsure by about that much, and those from the blank were mostly more negative than the measured ones. This layer's mean shift is negative from the blank and positive from the stack with no layer, so the calculation doesn't show which way it moves a threshold.", "threshold_shift_of_all_cells_V": {"mean": -0.078, "standard_error": 0.077, "cells": 125, "mean_from_the_stack_with_no_layer": 0.182}, "r2SCAN": {"vacuum_step_hafnia_less_silica_eV": 0.46, "slab_gap_eV": 1.947, "highest_filled_state_shares": {"O": 0.95, "Si": 0.0, "Hf": 0.05, "In": 0.0, "Be": 0.0}, "lowest_empty_state_shares": {"O": 0.45, "Si": 0.55, "Hf": 0.0, "In": 0.0, "Be": 0.0}, "threshold_shift_V": -2.053, "largest_force_left_eV_per_angstrom": 0.041, "dopants": {"Be": {"effective_coordination_number": 3.2, "oxygen_bond_angstrom": 1.591, "share_of_its_oxygens_on_Si": 0.58, "share_of_its_oxygens_on_Hf": 0.5}, "In": {"effective_coordination_number": 5.14, "oxygen_bond_angstrom": 2.146, "share_of_its_oxygens_on_Si": 0.21, "share_of_its_oxygens_on_Hf": 0.74}}, "Si_O_Si_bridges": 42, "oxygens_on_one_Si": 11, "O_O_bonds": 0}, "structure_from_the_learned_potentials": {"cell_angstrom": [10.5, 10.5, 28.0], "elements": "O O O Si O O Si O O Si Si Si O O Si Si O Si O Si O Si Si Si O O Si O Si O O O Si Si O O Si O O Si O O Si O O O O O O O O O O Si O Si Si O O Si O O O O O O O O Si O O O O O O O Hf Hf Hf Hf Hf Hf O Hf O Hf O O O O Hf O Hf O O O Hf O O Hf O O O O O O Hf Hf O O O O Hf Hf O O O O O O O O O O Hf O O O O O Hf Hf Hf Hf O Hf O Hf O O O O O Hf O In In O In O Be Be O O O O Be O O In Be O", "tags": "100100001000001110111101111100100010100001000010111100110001100001110101211222212111111212221122221122111111212121212111212221212211222212121221111111111111111111", "positions_angstrom": [[1.391, 10.315, 12.756], [1.394, 6.51, 7.414], [8.62, 4.161, 5.157], [0.724, 6.576, 10.956], [8.257, 10.079, 8.696], [5.277, 7.773, 5.628], [3.845, 8.242, 6.196], [9.301, 0.424, 6.595], [4.956, 8.203, 10.226], [4.896, 7.31, 8.907], [1.675, 0.043, 8.782], [8.517, 4.153, 8.285], [9.757, 8.275, 7.328], [2.667, 0.768, 7.745], [7.882, 9.993, 10.308], [8.634, 1.743, 12.21], [5.364, 3.091, 12.648], [6.628, 7.547, 6.482], [4.517, 5.836, 9.441], [2.627, 0.202, 11.805], [3.746, 3.395, 14.728], [8.004, 5.95, 13.884], [4.367, 3.67, 6.199], [5.354, 9.263, 11.391], [9.252, 9.642, 13.368], [10.316, 5.271, 11.286], [8.795, 4.741, 11.228], [0.948, 7.421, 12.313], [2.022, 5.938, 6.032], [6.277, 7.185, 8.049], [8.098, 8.607, 11.079], [3.202, 4.806, 6.065], [3.911, 0.792, 6.735], [8.727, 9.536, 7.246], [5.164, 2.226, 10.243], [3.847, 7.892, 7.8], [10.495, 0.174, 13.539], [3.892, 2.138, 5.777], [4.679, 3.568, 7.789], [0.535, 7.675, 8.135], [0.061, 2.708, 6.326], [8.699, 3.198, 11.55], [7.195, 4.681, 5.827], [7.486, 8.92, 6.415], [1.434, 8.998, 8.378], [0.747, 5.16, 5.315], [3.055, 2.964, 17.451], [3.81, 9.864, 5.954], [0.059, 7.236, 9.621], [8.724, 0.71, 10.959], [6.265, 10.34, 10.556], [0.199, 7.605, 15.396], [7.202, 4.192, 7.365], [10.064, 4.243, 5.976], [7.885, 5.529, 12.312], [3.65, 5.583, 10.801], [5.148, 2.332, 8.717], [7.341, 6.294, 5.766], [0.371, 0.977, 8.581], [4.244, 2.762, 11.562], [2.206, 0.155, 10.262], [2.702, 7.331, 5.442], [9.688, 4.899, 7.428], [8.979, 2.593, 8.401], [5.714, 4.137, 5.349], [2.202, 6.164, 10.456], [3.159, 1.708, 12.078], [8.225, 4.865, 9.69], [9.943, 1.676, 7.45], [4.344, 6.098, 12.141], [5.21, 1.019, 7.731], [3.907, 9.751, 11.98], [10.114, 0.907, 22.843], [1.586, 9.736, 17.173], [1.592, 1.458, 18.705], [1.365, 3.3, 20.827], [3.118, 4.718, 21.309], [1.365, 2.055, 22.415], [8.371, 7.3, 22.418], [8.807, 9.012, 15.281], [6.617, 4.719, 21.308], [8.432, 3.566, 18.587], [7.004, 9.931, 15.503], [8.476, 8.403, 18.618], [4.945, 4.903, 17.07], [3.209, 0.852, 17.674], [6.547, 7.285, 18.561], [8.376, 8.549, 20.836], [0.27, 10.436, 15.145], [1.367, 5.828, 21.028], [10.118, 9.964, 21.321], [1.368, 8.549, 20.835], [1.304, 3.469, 18.644], [8.042, 7.591, 13.862], [10.121, 8.596, 22.798], [3.116, 8.598, 22.791], [8.366, 2.053, 22.413], [3.114, 3.35, 22.784], [5.308, 7.594, 16.087], [6.469, 6.21, 16.787], [10.115, 3.349, 22.789], [4.866, 0.579, 21.024], [10.146, 9.679, 19.25], [2.936, 6.029, 14.607], [6.75, 9.792, 19.045], [8.274, 7.488, 16.607], [4.763, 8.411, 18.541], [1.736, 7.5, 14.145], [4.868, 5.832, 21.02], [1.088, 4.92, 16.976], [6.614, 3.349, 22.779], [3.068, 4.527, 19.285], [3.114, 9.966, 21.317], [6.64, 0.397, 17.357], [3.121, 6.155, 22.837], [6.585, 4.349, 19.2], [8.368, 0.576, 21.029], [10.138, 4.558, 19.266], [2.821, 9.023, 14.754], [4.74, 9.891, 17.115], [3.116, 0.909, 22.84], [8.264, 5.022, 17.217], [1.364, 0.577, 21.03], [4.864, 3.306, 20.825], [6.616, 9.967, 21.317], [7.557, 2.063, 17.635], [6.618, 6.156, 22.836], [3.108, 7.354, 18.328], [8.372, 3.3, 20.827], [8.369, 5.829, 21.025], [9.934, 6.0, 16.551], [4.765, 3.597, 18.66], [4.865, 2.055, 22.409], [4.869, 7.302, 22.415], [10.117, 6.154, 22.841], [10.118, 4.715, 21.313], [8.73, 9.943, 17.215], [1.368, 7.301, 22.419], [5.05, 1.64, 18.212], [6.619, 8.598, 22.789], [3.203, 9.786, 19.225], [4.867, 8.554, 20.833], [6.614, 0.909, 22.837], [1.47, 8.406, 18.712], [4.976, 1.002, 14.358], [5.03, 9.343, 14.833], [10.429, 0.618, 17.657], [9.273, 5.409, 14.702], [2.976, 4.666, 16.187], [7.384, 1.492, 13.145], [3.768, 1.834, 14.864], [7.717, 8.529, 12.58], [6.098, 8.839, 12.776], [10.032, 1.634, 13.07], [6.61, 5.478, 14.655], [10.085, 2.611, 17.718], [5.977, 1.782, 13.483], [3.438, 3.97, 10.914], [2.754, 0.976, 15.703], [4.77, 4.941, 13.757], [1.909, 10.121, 15.585], [10.263, 7.312, 18.26]]}, "structure_after_r2SCAN": {"cell_angstrom": [10.5, 10.5, 28.0], "elements": "O O O Si O O Si O O Si Si Si O O Si Si O Si O Si O Si Si Si O O Si O Si O O O Si Si O O Si O O Si O O Si O O O O O O O O O O Si O Si Si O O Si O O O O O O O O Si O O O O O O O Hf Hf Hf Hf Hf Hf O Hf O Hf O O O O Hf O Hf O O O Hf O O Hf O O O O O O Hf Hf O O O O Hf Hf O O O O O O O O O O Hf O O O O O Hf Hf Hf Hf O Hf O Hf O O O O O Hf O In In O In O Be Be O O O O Be O O In Be O", "tags": "100100001000001110111101111100100010100001000010111100110001100001110101211222212111111212221122221122111111212121212111212221212211222212121221111111111111111111", "positions_angstrom": [[1.466, 10.266, 12.675], [1.394, 6.51, 7.414], [8.62, 4.161, 5.157], [0.768, 6.565, 10.938], [8.257, 10.079, 8.696], [5.277, 7.773, 5.628], [3.845, 8.242, 6.196], [9.301, 0.424, 6.595], [5.023, 8.187, 10.221], [4.896, 7.31, 8.907], [1.675, 0.043, 8.782], [8.517, 4.153, 8.285], [9.757, 8.275, 7.328], [2.667, 0.768, 7.745], [7.924, 10.001, 10.308], [8.744, 1.762, 12.183], [5.495, 3.111, 12.608], [6.628, 7.547, 6.482], [4.513, 5.827, 9.402], [2.72, 0.178, 11.771], [3.836, 3.423, 14.622], [8.099, 5.954, 13.859], [4.367, 3.67, 6.199], [5.433, 9.229, 11.399], [9.304, 9.652, 13.277], [10.306, 5.324, 11.313], [8.81, 4.751, 11.219], [1.102, 7.43, 12.252], [2.022, 5.938, 6.032], [6.277, 7.185, 8.049], [8.179, 8.613, 11.05], [3.202, 4.806, 6.065], [3.911, 0.792, 6.735], [8.727, 9.536, 7.246], [5.24, 2.21, 10.236], [3.847, 7.892, 7.8], [10.578, 0.142, 13.456], [3.892, 2.138, 5.777], [4.679, 3.568, 7.789], [0.535, 7.675, 8.135], [0.061, 2.708, 6.326], [8.816, 3.198, 11.489], [7.195, 4.681, 5.827], [7.486, 8.92, 6.415], [1.434, 8.998, 8.378], [0.747, 5.16, 5.315], [3.279, 2.927, 17.345], [3.81, 9.864, 5.954], [0.082, 7.234, 9.618], [8.766, 0.728, 10.929], [6.312, 10.33, 10.566], [0.408, 7.553, 15.291], [7.202, 4.192, 7.365], [10.064, 4.243, 5.976], [7.863, 5.48, 12.306], [3.66, 5.531, 10.761], [5.148, 2.332, 8.717], [7.341, 6.294, 5.766], [0.371, 0.977, 8.581], [4.344, 2.748, 11.572], [2.279, 0.179, 10.231], [2.702, 7.331, 5.442], [9.688, 4.899, 7.428], [8.979, 2.593, 8.401], [5.714, 4.137, 5.349], [2.192, 6.044, 10.39], [3.288, 1.662, 12.082], [8.231, 4.875, 9.683], [9.943, 1.676, 7.45], [4.347, 6.079, 12.088], [5.21, 1.019, 7.731], [3.968, 9.696, 11.944], [10.345, 0.878, 22.724], [1.771, 9.723, 17.049], [1.779, 1.435, 18.598], [1.596, 3.271, 20.708], [3.348, 4.688, 21.19], [1.596, 2.026, 22.296], [8.602, 7.27, 22.299], [8.972, 8.966, 15.231], [6.848, 4.689, 21.189], [8.664, 3.519, 18.505], [7.175, 9.885, 15.408], [8.688, 8.366, 18.544], [5.16, 4.831, 16.965], [3.391, 0.839, 17.558], [6.817, 7.218, 18.588], [8.607, 8.52, 20.717], [0.391, 10.376, 15.041], [1.598, 5.799, 20.909], [10.349, 9.934, 21.202], [1.599, 8.52, 20.716], [1.524, 3.438, 18.548], [8.193, 7.582, 13.793], [10.352, 8.567, 22.679], [3.347, 8.569, 22.672], [8.597, 2.023, 22.294], [3.345, 3.321, 22.664], [5.497, 7.613, 16.359], [6.715, 6.107, 16.882], [10.346, 3.319, 22.67], [5.096, 0.55, 20.905], [10.359, 9.666, 19.138], [3.174, 6.097, 14.601], [6.932, 9.752, 18.899], [8.455, 7.439, 16.526], [4.992, 8.363, 18.332], [1.946, 7.506, 14.069], [5.099, 5.803, 20.901], [1.283, 4.888, 16.864], [6.845, 3.32, 22.66], [3.292, 4.501, 19.158], [3.345, 9.937, 21.198], [6.828, 0.396, 17.256], [3.352, 6.126, 22.718], [6.804, 4.362, 19.043], [8.599, 0.547, 20.91], [10.363, 4.536, 19.142], [3.007, 9.045, 14.662], [4.903, 9.943, 16.947], [3.347, 0.88, 22.72], [8.5, 4.966, 17.124], [1.595, 0.548, 20.911], [5.094, 3.276, 20.706], [6.847, 9.938, 21.198], [7.789, 2.023, 17.55], [6.849, 6.126, 22.717], [3.298, 7.32, 18.211], [8.603, 3.271, 20.708], [8.6, 5.8, 20.906], [10.141, 5.968, 16.463], [4.985, 3.544, 18.57], [5.096, 2.026, 22.29], [5.1, 7.273, 22.296], [10.348, 6.124, 22.722], [10.349, 4.686, 21.194], [8.923, 9.9, 17.119], [1.599, 7.271, 22.3], [5.261, 1.603, 18.118], [6.85, 8.568, 22.67], [3.423, 9.754, 19.08], [5.098, 8.525, 20.714], [6.845, 0.88, 22.718], [1.702, 8.395, 18.604], [5.124, 1.04, 14.337], [5.189, 9.36, 14.826], [10.608, 0.596, 17.547], [9.39, 5.396, 14.617], [3.19, 4.688, 16.156], [7.524, 1.556, 13.162], [3.878, 1.864, 14.782], [7.883, 8.58, 12.577], [6.2, 8.835, 12.775], [10.162, 1.619, 12.995], [6.708, 5.56, 14.667], [10.296, 2.593, 17.6], [6.108, 1.827, 13.477], [3.506, 3.914, 10.887], [2.853, 0.999, 15.587], [4.914, 4.975, 13.719], [2.063, 10.129, 15.487], [10.472, 7.298, 18.143]]}, "run_times": ["melt and quench of 2 cells with the learned potential PET-MAD, 64 runs (162 atoms): 2,107 to 5,176 s each on 4 vCPUs (AMD EPYC, Intel Xeon).", "r²SCAN relaxation, 128 runs (162 atoms): 114 to 849 s each on 16 vCPUs (AMD EPYC, Intel Xeon).", "HSE06 single point, 4 runs (162 atoms): 663 to 802 s each on 16 vCPUs (Intel Xeon)."]}